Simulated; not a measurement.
{"formula": "CsRa2BiO5", "space_group": "Immm", "property": "spin–orbit splittings at the band edges", "method": {"name": "r²SCAN with spin–orbit coupling", "program": "dft", "known_error": "In our tests on 11 semiconductors with no atom heavier than tellurium, r²SCAN's split-off energies were typically 5% under the measured ones (in Carrier and Wei, arXiv:cond-mat/0403409), while its gaps are usually too narrow, and its spin splittings have had only one test against measurement (Sakano et al., arXiv:1205.3005)."}, "notes": ["The bands, and so the gap, were made self-consistent with spin–orbit coupling, with no atom moved.", "The crystal has an inversion, which with time reversal keeps every level twofold, so no band's spins are split.", "Coordinates of k are in the reciprocal axes of the conventional cell.", "The remaining notes are on the crystal's structure and ground state.", "Nearly all the compounds of Ra from which the hull is built are copies of like elements' compounds, so a missing competing phase is likelier than usual.", "The gap in r²SCAN is typically 20 to 30% too narrow, by our tests."], "structure": {"cell": {"a": 4.375, "b": 6.81, "c": 12.376}, "sites": [["Cs", "2a", 0, 0, 0], ["Ra", "4j", 0.5, 0, 0.2747], ["Bi", "2c", 0.5, 0.5, 0], ["O", "2d", 0.5, 0, 0.5], ["O", "8l", 0, 0.2097, 0.3735]], "relaxed_in": "r²SCAN", "starting_structure": "a guess, made by putting other elements into a known structure and scaling its cell"}, "values": {"r²SCAN_gap_without_the_coupling_eV": 1.72, "r²SCAN_gap_with_the_coupling_eV": 1.73, "valence_top_at": "near k = (0, 0.54, 0)", "conduction_bottom_at": "Γ", "valence_spin_splitting_meV": 0, "valence_spin_splitting_coefficient_α_eV_Å": 0, "conduction_spin_splitting_meV": 0, "conduction_spin_splitting_coefficient_α_eV_Å": 0}, "ground_state": {"method": "r²SCAN", "program": "dft", "energy_above_hull_meV_per_atom": 0, "magnetic_order": "none"}, "notes_on_the_results": {"notes": ["Without the coupling, neither edge is a threefold level that lies clear of the other bands, so no split-off energy is given."]}, "run_times": {"this_property": ["r²SCAN+SOC single point with band energies (9 atoms, 48 k-points, with a search for the band edges over many further k-points): 2.5 min on 16 vCPUs (Intel Xeon)."]}}